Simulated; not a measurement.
{"formula": "YTa3C4", "space_group": "Cmmm", "property": "optical response and colour of a metal", "method": {"name": "r²SCAN", "program": "dft", "known_error": "In our tests on 21 metals, its reflectance near 633 nm missed the measured one by 4 percentage points in the median, but by 19 to 28 in copper, TiN and AuAl₂, and in an earlier test by 38 in VN."}, "notes": ["The spectrum is that of independent particles, without local fields or spin–orbit coupling. The free electrons' damping isn't calculated, but taken as 0.1 eV. The transitions between bands are smeared by 0.1 eV, and their lifetimes, which would smooth peaks and dips, are left out.", "A reflectance is a flat surface's at normal incidence, and the colour is that of its mirror reflection in daylight. They and ε are means over polarisations. The film is free-standing and has that mean ε, and the sunlight is AM1.5G. The sphere is far smaller than the wavelength, and a value for a range is a mean over photon energy. The dip is the lowest clear local minimum from 390 to 750 nm, and its place is only rough.", "The lowest plasmon is taken as the first energy at which ε₁ rises through zero with an ε₂ under 2, or under 5 if that zero is sharp. The strongest peak of energy loss can lie far higher. Over 8 eV ε₁ often grazes zero, so the plasmon can be many eV wide, and another zero could have counted. Its energy hasn't been tested against measurement."], "structure": {"cell": {"a": 6.523, "b": 9.151, "c": 3.222}, "sites": [["Y", "2a", 0, 0, 0], ["Ta", "2b", 0.5, 0, 0], ["Ta", "4f", 0.25, 0.25, 0.5], ["C", "4h", 0.27, 0, 0.5], ["C", "4i", 0, 0.2585, 0]], "relaxed_in": "r²SCAN", "starting_structure": "a calculated one from the Alexandria database"}, "values": {"unscreened_plasma_energy_of_free_electrons_eV": 5.53, "least_unscreened_plasma_energy_over_polarisations_eV": 5.24, "polarisation_of_plasmon_and_onset": "none, as they are those of the mean ε", "lowest_plasmon_eV": 21.78, "interband_onset_eV": null, "reflectance_percent": {"450 nm": 38, "550 nm": 31, "633 nm": 31, "650 nm": 32}, "permittivity_at_633_nm": {"ε1": 2.4, "ε2": 7.0}, "dip_in_reflectance": {"wavelength_nm": 600, "reflectance_percent": 30}, "interband_ε2": {"0.5 eV": 61, "0.75 eV": 24, "1 eV": 13, "1.25 eV": 9.1, "1.5 eV": 7.3, "2 eV": 6.7, "3 eV": 12, "5 eV": 11}, "colour_CIELAB": {"L*": 63, "a*": 2, "b*": -8, "C*": 8}, "sunlight_absorbed_by_an_opaque_piece_percent": 46, "daylight_through_a_10_nm_film_percent": 47, "width_of_hyperbolic_range_eV": 0.0, "absorption_of_a_small_sphere_in_water_um2_per_um3": {"400 to 700 nm": 15, "700 to 1350 nm": 11}, "mean_interband_ε2_from_800_to_2500_nm": 19}, "ground_state": {"method": "r²SCAN", "program": "dft", "energy_above_hull_meV_per_atom": 35, "magnetic_order": "none"}, "notes_on_the_results": {"notes": ["The free electrons' plasma energy is 5.53 eV (5.7 along a, 5.6 along b and 5.2 along c). The mean ε₁ first rises through zero at 1.80 eV, but with an ε₂ of 7.0 that is too damped to count as a plasmon. The lowest zero that is sharp, or has little loss, is the plasmon at 21.78 eV.", "Up to 8 eV, the mean ε₂ of the transitions between bands has a local peak of 12 at 3.0 eV. It is already over 1 at 0.3 eV, the lowest energy that is looked at, so no onset is given. A clear window, in which it stays under 1 just above the plasmon, is looked for only where the plasmon lies under 5 eV.", "Between 0.5 and 5 eV, a small sphere of it in water absorbs with its most prominent peak at 1.69 eV, where its cross-section for each volume is 24 μm² per μm³ and ε is −2.0 + 6.8i for the polarisation that absorbs most. By 5 eV that cross-section has risen further, to 40. The sphere's plasmon needs ε₁ near −3.5 and a small ε₂.", "From 6.59 eV to 7.56 eV, ε₁ is negative for one polarisation and positive for another, and that is the widest of several such stretches. But to count as hyperbolic it has to be larger in size than ε₂ in both, and no such range is 0.05 eV wide. Within that stretch it comes nearest at 7.36 eV, where ε is −1.3 + 9.0i along a, −0.18 + 6.6i along b and 0.95 + 8.0i along c."]}, "run_times": {"this_property": ["r²SCAN single point with independent-particle optics (8 atoms, 600 k-points, 52 empty bands, k·p interpolation between the k-points): 30 min on 4 vCPUs (AMD EPYC)."]}}